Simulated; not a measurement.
{"material": "amorphous SiO₂/largely crystalline HfO₂ with an oxide layer of Tl", "family": "dipole layers between amorphous silica and largely crystalline hafnia", "design": {"dopant": "Tl", "codopant": null, "share": 50}, "added_cations_1e14_per_cm2": {"Tl": 7.26}, "method": "Learned potentials made this structure. NEP89 quenched the two films, and PET-MAD relaxed them, and then, with every mass set to 25 u, melted the middle of the stack at 5000 K, held it at 3200 K for 4.5 ps, cooled it to 1400 K in 9 ps and then to 100 K, and relaxed it. r²SCAN at 500 eV (PAW, Γ point, dipole correction) then relaxed it for up to 12 steps, towards 0.12 eV/Å. Atoms tagged 0 stayed where the potentials put them, and those tagged 2 moved as one body. The undoped stacks' and crystalline oxides' values were calculated beforehand in the DFT code, with the same PAW files. A threshold shift is the vacuum step of a blank, which is the same stack with a layer of HfO₂, less this stack's.", "check_against_measurements": "This method missed its check: for six elements, differences between mean shifts were 0.32 V off, where 0.25 was allowed and predicting no change gives 0.44. That supports a large change's direction, and not its size. The other quantities are unchecked. No measured shift was compared for Tl.", "limits": "There is no silicon channel, gate metal or fixed charge, and the layer was put at the interface by hand. The potentials have no explicit long-range electrostatics. PET-MAD's energies favour large dipoles more than r²SCAN's do, so it probably exaggerates differences between layers. The slab's free faces can set its gap. The melt's height is fixed by an assumed volume for each oxide, which the added thickness mostly repeats.", "note": "This is one small glass. Its step scatters from glass to glass by 0.6 to 1.2 V, depending on the layer, so only the mean of many is a prediction. A state's shares are as the DFT code divides it among the atoms, and another division would give other shares.", "zero_of_the_shifts": "The blank only adds HfO₂ to HfO₂, which should shift nothing, yet its vacuum step lies 0.26 ± 0.05 V from that of the stack with no layer, for an unknown cause. So the zero of these shifts is unsure by about that much, and those from the blank were mostly more negative than the measured ones.", "threshold_shift_of_all_cells_V": {"mean": -1.111, "standard_error": 0.082, "cells": 122, "mean_from_the_stack_with_no_layer": -0.859}, "r2SCAN": {"vacuum_step_hafnia_less_silica_eV": -0.502, "slab_gap_eV": 3.511, "highest_filled_state_shares": {"O": 0.71, "Si": 0.01, "Hf": 0.03, "Tl": 0.25}, "lowest_empty_state_shares": {"O": 0.31, "Si": 0.01, "Hf": 0.03, "Tl": 0.65}, "threshold_shift_V": -0.727, "largest_force_left_eV_per_angstrom": 0.328, "dopants": {"Tl": {"effective_coordination_number": 3.82, "oxygen_bond_angstrom": 2.681, "share_of_its_oxygens_on_Si": 0.37, "share_of_its_oxygens_on_Hf": 0.9}}, "Si_O_Si_bridges": 43, "oxygens_on_one_Si": 10, "O_O_bonds": 0}, "structure_from_the_learned_potentials": {"cell_angstrom": [10.5, 10.5, 29.0], "elements": "O Si O O Si Si O O O O O Si O Si O Si O O Si O O O O Si Si O Si O Si O Si O O O Si Si O O Si O O O Si O Si O Si Si Si O O O Si Si O O O Si O O O O O O O Si O O O O O O O O O Hf Hf O O O O O O O O Hf O O O O O O O Hf O O O O O O Hf Hf O O O O Hf O Hf Hf O O O Hf Hf O O O O Hf O O O Hf O Hf O O O Hf Hf Hf O Hf O Hf O Hf Hf Hf Hf O O Hf Tl Tl Tl Tl O Tl Tl Tl O O Tl O", "tags": "100000110010011000101101101111001010101110010001001100001110001000001010212211122222122112221212211112211111122111121221112122222222221111221111111111111111", "positions_angstrom": [[8.443, 9.378, 9.63], [5.124, 1.172, 6.224], [5.323, 3.706, 8.562], [8.865, 1.651, 5.927], [7.66, 2.62, 6.446], [10.136, 1.412, 6.897], [7.341, 1.368, 12.686], [3.625, 0.569, 10.294], [8.237, 4.099, 6.194], [4.528, 6.225, 8.568], [10.028, 10.307, 12.383], [8.641, 9.618, 8.054], [7.549, 8.554, 5.203], [3.368, 1.257, 11.74], [3.208, 2.868, 11.85], [0.167, 6.698, 8.588], [8.772, 8.165, 7.352], [3.753, 8.69, 9.029], [2.808, 9.972, 9.411], [9.89, 0.076, 7.776], [9.832, 3.966, 10.181], [4.776, 0.955, 12.495], [0.75, 8.021, 7.792], [0.649, 0.202, 11.315], [7.272, 7.134, 17.427], [2.434, 0.303, 8.088], [7.316, 8.653, 10.584], [7.868, 7.538, 11.546], [2.431, 3.849, 10.84], [3.542, 4.674, 10.079], [5.025, 7.752, 8.613], [9.002, 6.321, 5.384], [6.161, 1.828, 10.315], [10.246, 2.674, 7.926], [9.403, 4.129, 13.732], [6.013, 2.256, 8.759], [7.508, 8.422, 16.467], [3.163, 4.462, 7.165], [0.119, 2.701, 9.516], [1.405, 4.852, 11.575], [6.45, 9.838, 11.271], [3.552, 1.296, 5.844], [1.809, 5.321, 6.863], [1.942, 0.692, 12.264], [9.44, 5.14, 6.412], [1.423, 5.681, 8.416], [2.34, 0.419, 6.478], [10.391, 5.212, 11.093], [8.935, 7.883, 5.744], [7.305, 10.165, 7.33], [1.444, 9.651, 10.288], [10.22, 4.558, 15.073], [4.047, 4.688, 8.557], [1.264, 8.144, 6.243], [5.156, 1.198, 7.862], [0.493, 4.634, 6.142], [6.24, 7.858, 9.634], [6.223, 0.875, 11.665], [10.438, 1.331, 10.346], [9.471, 5.82, 7.89], [0.996, 1.225, 6.073], [10.416, 8.448, 5.339], [9.508, 5.203, 12.452], [2.024, 6.709, 5.996], [6.22, 2.295, 5.734], [6.49, 9.203, 6.282], [7.465, 2.416, 8.05], [5.609, 8.139, 7.137], [10.347, 6.597, 10.2], [2.268, 9.375, 5.956], [1.705, 2.998, 9.674], [5.518, 10.246, 5.547], [4.659, 5.202, 23.747], [3.581, 0.929, 18.633], [7.143, 10.451, 21.98], [8.618, 3.451, 23.367], [9.411, 6.574, 19.751], [5.604, 7.145, 17.582], [2.121, 8.045, 17.089], [1.893, 3.448, 21.981], [4.661, 8.7, 23.744], [7.14, 3.452, 21.984], [9.866, 3.46, 21.779], [4.661, 1.701, 23.744], [0.617, 5.25, 20.166], [6.028, 5.202, 22.274], [4.618, 10.453, 21.787], [8.563, 4.778, 19.697], [9.372, 10.064, 15.179], [1.893, 6.948, 21.983], [2.219, 1.696, 23.794], [9.913, 1.703, 23.733], [7.759, 7.317, 18.95], [0.78, 5.198, 22.266], [5.843, 8.69, 20.212], [7.473, 8.702, 23.795], [2.218, 5.196, 23.796], [0.717, 1.765, 20.142], [4.884, 7.642, 14.822], [10.055, 3.546, 17.58], [5.429, 9.131, 16.012], [0.783, 8.697, 22.264], [4.615, 6.953, 21.789], [3.321, 6.106, 19.13], [0.526, 8.653, 20.084], [3.662, 10.11, 15.857], [8.438, 3.9, 16.366], [8.69, 10.158, 18.444], [8.06, 0.008, 16.607], [0.783, 1.697, 22.263], [7.474, 1.7, 23.794], [7.885, 4.166, 14.313], [9.919, 2.631, 13.326], [1.842, 7.384, 18.91], [7.026, 3.358, 19.515], [2.219, 8.699, 23.795], [0.821, 0.132, 17.901], [7.142, 6.951, 21.985], [1.896, 10.448, 21.978], [5.084, 10.469, 19.492], [0.027, 6.799, 18.172], [5.914, 5.159, 20.104], [9.912, 5.203, 23.74], [2.636, 10.036, 17.577], [9.913, 8.7, 23.735], [8.619, 6.949, 23.368], [4.613, 3.456, 21.789], [9.866, 6.952, 21.779], [7.471, 5.201, 23.797], [3.364, 3.447, 23.373], [8.619, 10.449, 23.365], [6.03, 1.7, 22.273], [9.869, 10.452, 21.779], [3.366, 10.447, 23.37], [3.443, 8.859, 19.13], [10.169, 3.432, 19.569], [5.899, 1.743, 20.13], [5.057, 6.919, 19.603], [3.365, 6.947, 23.373], [6.031, 8.701, 22.272], [10.205, 0.043, 19.538], [8.627, 2.155, 19.636], [5.982, 10.248, 17.725], [8.974, 0.918, 13.751], [3.305, 3.357, 19.526], [10.469, 7.412, 15.754], [5.537, 2.142, 14.998], [6.974, 5.355, 10.913], [6.886, 3.402, 17.586], [4.164, 5.733, 16.029], [7.596, 7.174, 13.962], [1.322, 2.948, 15.986], [6.563, 10.406, 15.07], [8.389, 1.875, 15.728], [2.786, 8.578, 13.97], [7.886, 5.843, 16.708]]}, "structure_after_r2SCAN": {"cell_angstrom": [10.5, 10.5, 29.0], "elements": "O Si O O Si Si O O O O O Si O Si O Si O O Si O O O O Si Si O Si O Si O Si O O O Si Si O O Si O O O Si O Si O Si Si Si O O O Si Si O O O Si O O O O O O O Si O O O O O O O O O Hf Hf O O O O O O O O Hf O O O O O O O Hf O O O O O O Hf Hf O O O O Hf O Hf Hf O O O Hf Hf O O O O Hf O O O Hf O Hf O O O Hf Hf Hf O Hf O Hf O Hf Hf Hf Hf O O Hf Tl Tl Tl Tl O Tl Tl Tl O O Tl O", "tags": "100000110010011000101101101111001010101110010001001100001110001000001010212211122222122112221212211112211111122111121221112122222222221111221111111111111111", "positions_angstrom": [[8.435, 9.369, 9.629], [5.124, 1.172, 6.224], [5.323, 3.706, 8.562], [8.865, 1.651, 5.927], [7.66, 2.62, 6.446], [10.136, 1.412, 6.897], [7.47, 1.507, 12.621], [3.649, 0.561, 10.302], [8.237, 4.099, 6.194], [4.528, 6.225, 8.568], [10.059, 10.248, 12.344], [8.641, 9.618, 8.054], [7.549, 8.554, 5.203], [3.414, 1.275, 11.74], [3.234, 2.885, 11.833], [0.167, 6.698, 8.588], [8.772, 8.165, 7.352], [3.753, 8.69, 9.029], [2.826, 9.977, 9.413], [9.89, 0.076, 7.776], [9.843, 3.983, 10.14], [4.829, 1.008, 12.502], [0.75, 8.021, 7.792], [0.689, 0.206, 11.303], [8.342, 7.632, 17.403], [2.434, 0.303, 8.088], [7.289, 8.695, 10.6], [7.808, 7.596, 11.608], [2.434, 3.848, 10.827], [3.534, 4.691, 10.072], [5.025, 7.752, 8.613], [9.002, 6.321, 5.384], [6.157, 1.859, 10.31], [10.246, 2.674, 7.926], [9.588, 4.242, 13.685], [6.013, 2.256, 8.759], [8.643, 8.929, 16.495], [3.163, 4.462, 7.165], [0.127, 2.701, 9.514], [1.395, 4.854, 11.536], [6.485, 9.912, 11.3], [3.552, 1.296, 5.844], [1.809, 5.321, 6.863], [1.964, 0.731, 12.247], [9.44, 5.14, 6.412], [1.423, 5.681, 8.416], [2.34, 0.419, 6.478], [10.392, 5.233, 11.037], [8.935, 7.883, 5.744], [7.305, 10.165, 7.33], [1.462, 9.651, 10.281], [10.688, 4.665, 14.792], [4.047, 4.688, 8.557], [1.264, 8.144, 6.243], [5.156, 1.198, 7.862], [0.493, 4.634, 6.142], [6.209, 7.895, 9.667], [6.304, 0.967, 11.698], [10.449, 1.331, 10.347], [9.471, 5.82, 7.89], [0.996, 1.225, 6.073], [10.416, 8.448, 5.339], [9.5, 5.282, 12.379], [2.024, 6.709, 5.996], [6.22, 2.295, 5.734], [6.49, 9.203, 6.282], [7.465, 2.416, 8.05], [5.609, 8.139, 7.137], [10.353, 6.64, 10.186], [2.268, 9.375, 5.956], [1.718, 2.986, 9.662], [5.518, 10.246, 5.547], [5.774, 5.799, 23.721], [4.766, 1.682, 18.39], [8.258, 11.048, 21.954], [9.733, 4.048, 23.34], [10.522, 7.144, 19.734], [6.669, 7.728, 17.504], [3.169, 8.787, 17.013], [3.009, 4.045, 21.955], [5.776, 9.297, 23.718], [8.256, 4.049, 21.958], [10.981, 4.057, 21.753], [5.777, 2.298, 23.718], [1.7, 5.832, 20.111], [7.144, 5.799, 22.248], [5.734, 11.05, 21.761], [9.692, 5.329, 19.663], [10.343, 10.684, 15.22], [3.009, 7.545, 21.957], [3.334, 2.293, 23.768], [11.028, 2.3, 23.707], [8.723, 7.716, 18.968], [1.895, 5.795, 22.24], [6.882, 9.309, 20.157], [8.588, 9.299, 23.769], [3.333, 5.793, 23.77], [1.864, 2.396, 20.12], [6.008, 8.089, 14.765], [11.054, 4.071, 17.491], [6.505, 9.548, 15.989], [1.898, 9.294, 22.238], [5.73, 7.55, 21.762], [4.478, 6.902, 19.078], [1.66, 9.306, 20.073], [4.83, 10.615, 15.781], [9.326, 4.368, 16.434], [9.794, 10.553, 18.561], [9.066, 0.493, 16.806], [1.899, 2.294, 22.237], [8.589, 2.297, 23.768], [8.213, 4.453, 14.51], [9.946, 2.745, 13.187], [2.948, 8.133, 18.827], [8.15, 3.915, 19.582], [3.334, 9.296, 23.768], [1.862, 0.835, 17.864], [8.258, 7.548, 21.958], [3.011, 11.046, 21.952], [6.099, 11.093, 19.428], [1.091, 7.496, 18.165], [7.032, 5.704, 20.113], [11.027, 5.8, 23.714], [3.696, 10.792, 17.456], [11.029, 9.296, 23.709], [9.734, 7.546, 23.342], [5.729, 4.053, 21.763], [10.981, 7.549, 21.753], [8.587, 5.798, 23.771], [4.479, 4.044, 23.347], [9.735, 11.046, 23.338], [7.146, 2.297, 22.247], [10.984, 11.049, 21.753], [4.481, 11.044, 23.344], [4.398, 9.729, 19.066], [11.296, 4.014, 19.477], [7.007, 2.299, 20.116], [6.289, 7.477, 19.595], [4.481, 7.544, 23.347], [7.147, 9.298, 22.246], [11.299, 0.683, 19.555], [9.774, 2.673, 19.579], [7.096, 10.796, 17.67], [9.212, 0.986, 13.745], [4.433, 4.054, 19.487], [11.47, 8.215, 15.719], [6.345, 2.644, 15.287], [6.774, 5.438, 11.459], [7.766, 4.048, 17.708], [5.383, 6.115, 16.014], [8.754, 7.685, 13.818], [1.669, 2.746, 15.573], [7.685, 10.741, 14.954], [9.081, 2.339, 15.983], [3.919, 9.002, 13.976], [8.915, 6.354, 16.653]]}, "run_times": ["melt and quench of 2 cells with the learned potential PET-MAD, 64 runs (156 atoms): 1,839 to 5,260 s each on 4 vCPUs (AMD EPYC, Intel Xeon).", "r²SCAN relaxation, 122 runs (156 atoms): 89 to 1,435 s each on 16 vCPUs (AMD EPYC, Intel Xeon).", "HSE06 single point, 4 runs (156 atoms): 441 to 870 s each on 16 vCPUs (AMD EPYC, Intel Xeon)."]}